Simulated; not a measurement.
{"formula": "Cs2CrH5", "space_group": "P4/mmm", "property": "effective masses", "method": {"name": "r²SCAN without spin–orbit coupling or phonons, as the bare bands' conductivity masses, averaged over each edge's carriers at 300 K", "program": "The DFT code and BoltzTraP2 26.3.1", "known_error": "We have no test on magnets or on bands as narrow as its holes', whose masses depend strongly on the functional, and whose real carriers often hop as small polarons."}, "notes": ["A carrier's mass is the harmonic mean over directions.", "The distance to the next band is the least at one k-point, among the states within 0.1 eV of the edge.", "The moments are held in their order, which a real crystal may have lost at 300 K. Another order, even of nearly the same energy, can halve or double a heavy mass.", "Values are capped at 50 mₑ. A heavier mass is only rough, and the interpolation's noise can make it far too light.", "The remaining notes are on the crystal's structure and ground state.", "r²SCAN can choose the wrong magnetic order, or give one to a crystal that really has none."], "caution": "The crystal's structure or ground state is in some doubt; see the notes after the results.", "values": {"electron_mass_mₑ": 1.1, "electron_masses_by_direction_mₑ": {"in the ab plane": 4.6, "along c": 0.42}, "electron_density_of_states_mass_mₑ": 1.6, "effective_density_of_conduction_states_at_300_K_per_cm3": 4.9e+19, "distance_to_the_next_conduction_band_of_its_spin_eV": 0.43, "hole_mass_mₑ": "over 50", "hole_masses_by_direction_mₑ": {"in the ab plane": "over 50", "along c": "over 50"}, "hole_density_of_states_mass_mₑ": 24, "effective_density_of_valence_states_at_300_K_per_cm3": 2.9e+21, "distance_to_the_next_valence_band_of_its_spin_eV": 0.09}, "structure": {"cell": {"a": 6.651, "c": 3.775}, "sites": [["Cs", "2e", 0, 0.5, 0.5], ["Cr", "1a", 0, 0, 0], ["H", "1b", 0, 0, 0.5], ["H", "4j", 0.185, 0.185, 0]], "relaxed_in": "r²SCAN", "starting_structure": "a calculated one, made by putting other elements into a structure from the Materials Project or the Crystallography Open Database and relaxing it with the learned potential PET-OMat"}, "ground_state": {"method": "r²SCAN", "program": "dft", "energy_above_hull_meV_per_atom": 10, "magnetic_order": "antiferromagnetic"}, "notes_on_the_results": {"notes": ["Holes: 88 mₑ in the ab plane and 80 along c, with a harmonic mean of 85. Their density-of-states mass, with all bands and valleys, is 23.7 mₑ. At the edge's own wavevector, the next band of its spin lies 0.18 eV lower. Among the states within 0.1 eV of the edge, that vertical distance falls to about 0.09 eV.", "The magnetic cell is twice as large as the crystal's primitive cell. That folds the bands, so the next band can be the same one, brought from another wavevector.", "The remaining notes are on the crystal's structure and ground state.", "Without a U, the gap in r²SCAN of a compound with moments on an open d shell can be several times too narrow."]}, "run_times": {"this_property": ["r²SCAN single point with band energies, 5 runs (16 atoms, 108 k-points, spin-polarised): from 6 s (bands at 24 k-points) to 45 s (bands at 320 k-points) on 16 vCPUs (Intel Xeon), summing to 1.8 min.", "r²SCAN single point with band energies (16 atoms, 108 k-points, bands at 1 k-point, spin-polarised): 17 s on 4 vCPUs (Intel Xeon).", "BoltzTraP2, band interpolation and Boltzmann transport (16 atoms, 14 bands, 306 irreducible k-points): 4 s on 4 vCPUs (AMD EPYC).", "Together these used 30 vCPU-minutes."]}}